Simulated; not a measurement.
{"material": "amorphous SiO₂/largely crystalline HfO₂ with an oxide layer of 75% Eu and 25% U", "family": "dipole layers between amorphous silica and largely crystalline hafnia", "design": {"dopant": "Eu", "codopant": "U", "share": 25}, "added_cations_1e14_per_cm2": {"Eu": 5.44, "U": 1.81}, "method": "Learned potentials made this structure. NEP89 quenched the two films, and PET-MAD relaxed them, and then, with every mass set to 25 u, melted the middle of the stack at 5000 K, held it at 3200 K for 4.5 ps, cooled it to 1400 K in 9 ps and then to 100 K, and relaxed it. r²SCAN in VASP at 420 eV (PAW, Γ point, dipole correction) then relaxed it for up to 12 steps, towards 0.12 eV/Å. Atoms tagged 0 stayed where the potentials put them, and those tagged 2 moved as one body. A threshold shift is the vacuum step of a blank, which is the same stack with a layer of HfO₂, less this stack's. The learned potential is poor for open 4f shells, so it melted Y in place of Eu, and only the DFT relaxation tells the two apart. There Eu is trivalent, with its 4f electrons held in the core, so their levels are left out of the gap. Our DFT code has no PAW file of Eu, Gd or Yb with 4f in the core, so VASP calculated these cells. The undoped ones are our DFT code's.", "check_against_measurements": "This method missed its check: for six elements, differences between mean shifts were 0.32 V off, where 0.25 was allowed and predicting no change gives 0.44. That supports a large change's direction, and not its size. The other quantities are unchecked. No measured shift was compared for Eu. No measured shift was compared for U.", "limits": "There is no silicon channel, gate metal or fixed charge, and the layer was put at the interface by hand. The potentials have no explicit long-range electrostatics. PET-MAD's energies favour large dipoles more than r²SCAN's do, so it probably exaggerates differences between layers. The slab's free faces can set its gap. The melt's height is fixed by an assumed volume for each oxide, which the added thickness mostly repeats.", "note": "This is one small glass. Its step scatters from glass to glass by 0.6 to 1.2 V, depending on the layer, so only the mean of many is a prediction. A state's shares are of its weight inside VASP's PAW spheres, and another division would give other shares.", "zero_of_the_shifts": "The blank only adds HfO₂ to HfO₂, which should shift nothing, yet its vacuum step lies 0.26 ± 0.05 V from that of the stack with no layer, for an unknown cause. So the zero of these shifts is unsure by about that much, and those from the blank were mostly more negative than the measured ones.", "threshold_shift_of_all_cells_V": {"mean": -0.337, "standard_error": 0.071, "cells": 123, "mean_from_the_stack_with_no_layer": -0.099}, "r2SCAN": {"vacuum_step_hafnia_less_silica_eV": -0.704, "slab_gap_eV": 1.642, "highest_filled_state_shares": {"O": 0.95, "Si": 0.0, "Hf": 0.05, "Eu": 0.0, "U": 0.0}, "lowest_empty_state_shares": {"O": 0.03, "Si": 0.0, "Hf": 0.0, "Eu": 0.0, "U": 0.96}, "threshold_shift_V": -0.84, "largest_force_left_eV_per_angstrom": 0.093, "dopants": {"Eu": {"effective_coordination_number": 4.92, "oxygen_bond_angstrom": 2.3, "share_of_its_oxygens_on_Si": 0.28, "share_of_its_oxygens_on_Hf": 0.64}, "U": {"effective_coordination_number": 4.3, "oxygen_bond_angstrom": 2.014, "share_of_its_oxygens_on_Si": 0.36, "share_of_its_oxygens_on_Hf": 0.36}}, "Si_O_Si_bridges": 43, "oxygens_on_one_Si": 10, "O_O_bonds": 0}, "structure_from_the_learned_potentials": {"cell_angstrom": [10.5, 10.5, 30.0], "elements": "O Si Si Si O O O Si O O O O O O O Si O O Si Si O O Si O O Si O O Si O Si O Si O Si O O O Si O O O O O Si Si O O O Si O O O O Si O O Si O O O O O Si O Si O Si Si Si O O O O O Hf O Hf O O Hf Hf Hf Hf Hf O O O Hf O O O O Hf O Hf O O O O O O O O O O O O O Hf O Hf Hf O Hf Hf O O O O Hf Hf O O O Hf O O Hf O Hf Hf Hf O O O Hf O O O O Hf O O O O Eu U O Eu Eu O U O O O O O Eu Eu O O O Eu O O O", "tags": "11101010011010101100010010001110100001111110111101101010100001010011101011112111111121212122222122121222122212212221111121112221112222112212212111111111111111111111111", "positions_angstrom": [[0.129, 9.893, 16.449], [5.827, 9.577, 10.22], [3.153, 8.254, 10.393], [6.634, 8.382, 7.588], [8.169, 1.051, 12.39], [3.826, 2.789, 8.903], [7.043, 3.001, 10.844], [9.465, 2.589, 8.355], [0.504, 2.255, 7.892], [9.576, 3.486, 16.649], [2.14, 7.385, 9.488], [0.215, 10.23, 7.849], [4.328, 9.146, 9.676], [9.564, 5.928, 6.168], [6.27, 0.601, 10.472], [0.152, 10.073, 6.214], [10.369, 4.439, 12.007], [6.583, 5.551, 11.471], [8.408, 1.641, 5.919], [4.251, 2.934, 7.363], [5.741, 6.997, 7.589], [10.351, 5.361, 14.786], [5.97, 5.375, 7.51], [7.142, 5.053, 6.447], [6.043, 8.846, 11.661], [5.689, 0.572, 6.181], [8.088, 7.968, 7.044], [10.138, 7.206, 8.478], [2.271, 0.47, 11.224], [3.907, 7.372, 11.538], [6.169, 4.314, 10.505], [8.391, 1.663, 7.553], [3.464, 2.906, 10.437], [6.766, 9.087, 9.03], [2.854, 0.858, 6.226], [1.548, 0.157, 5.554], [4.211, 0.313, 5.511], [1.189, 0.837, 10.078], [0.618, 6.747, 9.675], [6.401, 4.59, 13.995], [4.604, 3.93, 11.037], [10.071, 0.513, 14.312], [1.956, 3.326, 10.832], [4.683, 4.481, 7.064], [0.273, 9.598, 14.85], [3.007, 10.407, 13.898], [5.653, 7.057, 13.523], [9.807, 2.817, 9.97], [3.076, 2.492, 6.301], [6.727, 5.842, 13.062], [0.004, 7.171, 11.119], [6.43, 4.784, 8.946], [10.219, 6.954, 19.238], [9.149, 4.119, 7.959], [4.9, 8.145, 12.572], [2.651, 0.53, 7.836], [2.304, 9.367, 11.185], [9.586, 7.378, 6.945], [9.504, 0.503, 5.52], [8.792, 3.213, 5.52], [6.974, 1.133, 5.33], [3.6, 1.364, 10.946], [6.045, 9.573, 6.675], [6.789, 1.591, 11.659], [5.433, 1.809, 7.217], [8.686, 4.574, 6.465], [2.087, 0.724, 12.817], [8.411, 0.81, 13.977], [0.409, 3.891, 10.6], [1.196, 0.878, 8.47], [3.093, 3.814, 15.426], [10.424, 8.464, 6.048], [7.246, 3.069, 18.575], [5.793, 8.606, 16.109], [2.634, 0.558, 19.831], [4.525, 6.451, 19.419], [10.145, 1.267, 22.855], [4.599, 1.148, 19.402], [4.729, 7.744, 21.052], [8.184, 0.964, 17.177], [3.512, 2.18, 16.553], [1.535, 2.164, 19.067], [10.034, 8.631, 20.564], [6.571, 9.104, 20.436], [6.645, 5.046, 24.243], [3.41, 8.193, 18.811], [4.896, 8.998, 24.608], [5.177, 2.536, 20.81], [4.896, 7.63, 23.137], [7.45, 5.451, 16.753], [3.14, 3.795, 22.658], [6.644, 6.514, 22.849], [10.148, 3.795, 22.661], [10.144, 5.044, 24.246], [3.142, 1.266, 22.852], [7.514, 3.545, 16.525], [4.892, 3.749, 24.608], [1.397, 8.994, 24.609], [8.536, 10.041, 20.276], [10.144, 6.514, 22.853], [0.607, 9.391, 19.088], [1.397, 3.748, 24.62], [1.394, 0.937, 24.67], [8.394, 0.941, 24.669], [6.464, 0.289, 19.008], [8.391, 6.192, 24.667], [6.652, 3.793, 22.66], [4.896, 0.939, 24.662], [2.497, 5.585, 20.169], [4.895, 2.38, 23.137], [6.652, 9.043, 22.654], [9.963, 1.554, 16.442], [1.394, 7.629, 23.135], [1.393, 6.191, 24.667], [8.395, 7.631, 23.135], [0.241, 8.144, 17.585], [1.01, 4.155, 18.516], [6.274, 7.815, 18.981], [7.608, 10.055, 14.624], [9.267, 4.794, 20.172], [10.145, 10.291, 24.241], [8.321, 1.251, 19.233], [6.186, 5.384, 19.869], [1.493, 2.012, 16.784], [3.146, 6.515, 22.853], [6.647, 10.295, 24.239], [10.147, 9.044, 22.653], [3.477, 2.72, 18.512], [6.768, 3.646, 20.538], [8.254, 7.658, 20.97], [1.394, 2.382, 23.144], [8.397, 2.384, 23.142], [3.144, 10.291, 24.239], [8.4, 3.749, 24.619], [4.805, 10.171, 20.756], [8.153, 6.515, 13.424], [3.144, 5.044, 24.244], [6.648, 1.266, 22.85], [4.301, 0.468, 17.452], [4.896, 6.191, 24.67], [8.398, 8.998, 24.611], [3.016, 9.134, 20.509], [3.144, 9.043, 22.652], [1.898, 9.504, 14.685], [10.203, 1.495, 18.578], [9.986, 8.293, 14.389], [4.804, 3.204, 13.996], [0.652, 5.067, 20.347], [5.722, 1.754, 12.826], [6.236, 0.2, 16.419], [3.802, 7.833, 16.678], [1.413, 7.923, 21.103], [10.439, 6.329, 13.095], [4.376, 6.059, 17.532], [1.235, 2.954, 20.843], [0.71, 5.134, 9.588], [4.109, 9.282, 13.435], [3.742, 1.009, 14.811], [1.222, 4.714, 16.332], [7.693, 7.81, 15.308], [1.579, 6.957, 16.715], [5.638, 2.574, 16.04], [8.256, 2.34, 20.963], [7.966, 6.406, 18.722], [8.824, 7.843, 17.171], [1.764, 6.517, 13.248], [8.293, 2.128, 14.92]]}, "structure_after_r2SCAN": {"cell_angstrom": [10.5, 10.5, 30.0], "elements": "O Si Si Si O O O Si O O O O O O O Si O O Si Si O O Si O O Si O O Si O Si O Si O Si O O O Si O O O O O Si Si O O O Si O O O O Si O O Si O O O O O Si O Si O Si Si Si O O O O O Hf O Hf O O Hf Hf Hf Hf Hf O O O Hf O O O O Hf O Hf O O O O O O O O O O O O O Hf O Hf Hf O Hf Hf O O O O Hf Hf O O O Hf O O Hf O Hf Hf Hf O O O Hf O O O O Hf O O O O Eu U O Eu Eu O U O O O O O Eu Eu O O O Eu O O O", "tags": "11101010011010101100010010001110100001111110111101101010100001010011101011112111111121212122222122121222122212212221111121112221112222112212212111111111111111111111111", "positions_angstrom": [[-0.097, 9.797, 16.509], [5.785, 9.56, 10.202], [3.123, 8.209, 10.354], [6.634, 8.382, 7.588], [8.039, 0.997, 12.422], [3.826, 2.789, 8.903], [6.966, 2.98, 10.884], [9.465, 2.589, 8.355], [0.504, 2.255, 7.892], [9.325, 3.381, 16.672], [2.122, 7.319, 9.465], [0.215, 10.23, 7.849], [4.312, 9.074, 9.627], [9.564, 5.928, 6.168], [6.173, 0.597, 10.47], [0.152, 10.073, 6.214], [10.316, 4.416, 12.016], [6.508, 5.569, 11.408], [8.408, 1.641, 5.919], [4.251, 2.934, 7.363], [5.741, 6.997, 7.589], [10.09, 5.321, 14.791], [5.97, 5.375, 7.51], [7.142, 5.053, 6.447], [5.947, 8.855, 11.664], [5.689, 0.572, 6.181], [8.088, 7.968, 7.044], [10.138, 7.206, 8.478], [2.22, 0.441, 11.223], [3.833, 7.343, 11.541], [6.117, 4.296, 10.49], [8.391, 1.663, 7.553], [3.418, 2.895, 10.428], [6.766, 9.087, 9.03], [2.854, 0.858, 6.226], [1.548, 0.157, 5.554], [4.211, 0.313, 5.511], [1.152, 0.837, 10.076], [0.594, 6.712, 9.681], [6.252, 4.578, 13.918], [4.552, 3.929, 11.013], [9.908, 0.437, 14.366], [1.91, 3.313, 10.816], [4.683, 4.481, 7.064], [0.119, 9.529, 14.914], [2.879, 10.334, 13.937], [5.601, 7.051, 13.495], [9.763, 2.795, 9.972], [3.076, 2.492, 6.301], [6.633, 5.815, 12.999], [0.019, 7.131, 11.145], [6.43, 4.784, 8.946], [9.917, 6.874, 19.35], [9.149, 4.119, 7.959], [4.815, 8.134, 12.573], [2.651, 0.53, 7.836], [2.275, 9.348, 11.108], [9.586, 7.378, 6.945], [9.504, 0.503, 5.52], [8.792, 3.213, 5.52], [6.974, 1.133, 5.33], [3.535, 1.36, 10.965], [6.045, 9.573, 6.675], [6.673, 1.566, 11.688], [5.433, 1.809, 7.217], [8.686, 4.574, 6.465], [1.991, 0.634, 12.818], [8.254, 0.703, 14.006], [0.359, 3.872, 10.606], [1.196, 0.878, 8.47], [2.824, 3.69, 15.469], [10.424, 8.464, 6.048], [6.959, 3.039, 18.688], [5.545, 8.546, 16.102], [2.292, 0.498, 19.9], [4.148, 6.424, 19.498], [9.755, 1.223, 22.944], [4.274, 1.054, 19.472], [4.334, 7.684, 21.149], [7.89, 0.941, 17.3], [3.237, 2.094, 16.613], [1.238, 2.096, 19.128], [9.666, 8.565, 20.672], [6.228, 9.071, 20.543], [6.255, 5.002, 24.333], [3.041, 8.175, 18.93], [4.506, 8.954, 24.698], [4.789, 2.456, 20.886], [4.506, 7.586, 23.227], [7.162, 5.337, 16.81], [2.75, 3.752, 22.747], [6.254, 6.47, 22.938], [9.758, 3.752, 22.75], [9.754, 5.001, 24.336], [2.752, 1.223, 22.942], [7.263, 3.434, 16.666], [4.502, 3.705, 24.698], [1.007, 8.951, 24.699], [8.194, 9.991, 20.394], [9.754, 6.471, 22.943], [0.189, 9.361, 19.198], [1.006, 3.704, 24.71], [1.004, 0.894, 24.76], [8.004, 0.897, 24.758], [6.156, 0.276, 19.166], [8.001, 6.149, 24.757], [6.262, 3.75, 22.75], [4.506, 0.895, 24.752], [2.178, 5.553, 20.203], [4.505, 2.336, 23.226], [6.262, 8.999, 22.744], [9.697, 1.452, 16.567], [1.004, 7.586, 23.224], [1.003, 6.148, 24.757], [8.005, 7.588, 23.225], [-0.077, 8.091, 17.709], [0.696, 4.094, 18.603], [5.896, 7.787, 19.09], [7.462, 9.913, 14.604], [8.974, 4.69, 20.224], [9.754, 10.248, 24.33], [8.005, 1.2, 19.363], [5.763, 5.301, 19.969], [1.233, 1.878, 16.881], [2.756, 6.472, 22.942], [6.257, 10.251, 24.329], [9.757, 9.0, 22.743], [3.183, 2.627, 18.557], [6.357, 3.572, 20.644], [7.878, 7.608, 21.058], [1.004, 2.339, 23.234], [8.007, 2.34, 23.231], [2.754, 10.247, 24.329], [8.01, 3.706, 24.708], [4.451, 10.102, 20.83], [8.075, 6.461, 13.346], [2.753, 5.0, 24.334], [6.258, 1.222, 22.939], [4.034, 0.378, 17.5], [4.506, 6.148, 24.76], [8.008, 8.954, 24.7], [2.665, 9.088, 20.636], [2.754, 8.999, 22.742], [1.757, 9.481, 14.769], [9.896, 1.456, 18.678], [9.887, 8.217, 14.388], [4.594, 3.212, 14.017], [0.339, 4.996, 20.428], [5.591, 1.715, 12.849], [5.992, 0.189, 16.327], [3.487, 7.944, 16.767], [1.044, 7.886, 21.204], [10.308, 6.288, 13.113], [3.997, 6.071, 17.605], [0.892, 2.927, 20.898], [0.654, 5.102, 9.585], [3.977, 9.222, 13.453], [3.61, 0.923, 14.87], [0.989, 4.702, 16.378], [7.441, 7.672, 15.341], [1.25, 6.957, 16.795], [5.388, 2.566, 16.11], [7.862, 2.291, 21.069], [7.606, 6.323, 18.832], [8.539, 7.77, 17.256], [1.641, 6.37, 13.426], [8.015, 1.957, 15.008]]}, "run_times": ["melt and quench of 2 cells with the learned potential PET-MAD, 64 runs (167 atoms): 3,577 to 6,317 s each on 4 vCPUs (AMD EPYC, Intel Xeon).", "r²SCAN relaxation in VASP, 128 runs (167 atoms): 1,064 to 16,756 s each on 16 vCPUs (AMD EPYC, Intel Xeon).", "HSE06 single point in VASP, 4 runs (167 atoms): 1,799 to 2,546 s each on 16 vCPUs (AMD EPYC)."]}